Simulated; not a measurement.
{"formula": "SrC8", "space_group": "P6/mmm", "property": "optical response and colour of a metal", "method": {"name": "r²SCAN", "program": "dft", "known_error": "In our tests on 21 metals, its reflectance near 633 nm missed the measured one by 4 percentage points in the median, but by 19 to 28 in copper, TiN and AuAl₂, and in an earlier test by 38 in VN."}, "notes": ["The spectrum is that of independent particles, without local fields or spin–orbit coupling. The free electrons' damping isn't calculated, but taken as 0.1 eV. The transitions between bands are smeared by 0.1 eV, and their lifetimes, which would smooth peaks and dips, are left out.", "A reflectance is a flat surface's at normal incidence, and the colour is that of its mirror reflection in daylight. They and ε are means over polarisations. The film is free-standing and has that mean ε, and the sunlight is AM1.5G. The sphere is far smaller than the wavelength, and a value for a range is a mean over photon energy.", "The lowest plasmon is taken as the first energy at which ε₁ rises through zero with an ε₂ under 2, or under 5 if that zero is sharp. The strongest peak of energy loss can lie far higher."], "values": {"unscreened_plasma_energy_of_free_electrons_eV": 5.13, "least_unscreened_plasma_energy_over_polarisations_eV": 1.65, "polarisation_of_plasmon_and_onset": "across c", "lowest_plasmon_eV": 3.38, "interband_onset_eV": null, "width_of_clear_window_above_plasmon_eV": 0.37, "reflectance_percent": {"450 nm": 50, "550 nm": 55, "633 nm": 61, "650 nm": 63}, "permittivity_at_633_nm": {"ε1": -5.5, "ε2": 1.9}, "interband_ε2": {"0.5 eV": 33, "0.75 eV": 7.9, "1 eV": 5.3, "1.25 eV": 4.7, "1.5 eV": 2.8, "2 eV": 1.5, "3 eV": 0.98, "5 eV": 2.1}, "plasmonic_quality_−ε1/ε2_at_633_nm": 2.9, "colour_CIELAB": {"L*": 80, "a*": 2, "b*": 6, "C*": 6}, "sunlight_absorbed_by_an_opaque_piece_percent": 35, "daylight_through_a_10_nm_film_percent": 80, "width_of_hyperbolic_range_eV": 1.07, "absorption_of_a_small_sphere_in_water_um2_per_um3": {"400 to 700 nm": 63, "700 to 1350 nm": 8.6}, "mean_interband_ε2_from_800_to_2500_nm": 7.7}, "structure": {"cell": {"a": 4.977, "c": 4.859}, "sites": [["Sr", "1a", 0, 0, 0], ["C", "2d", "1/3", "2/3", 0.5], ["C", "6m", 0.1672, 0.3344, 0.5]], "relaxed_in": "r²SCAN", "starting_structure": "a calculated one, made by putting other elements into a structure from the Materials Project or the Crystallography Open Database and relaxing it with the learned potential PET-OMat"}, "ground_state": {"method": "r²SCAN", "program": "dft", "energy_above_hull_meV_per_atom": 7, "magnetic_order": "none"}, "notes_on_the_results": {"notes": ["The free electrons' plasma energy is 5.13 eV (6.2 across c and 1.7 along c). The plasmon is given for light polarised across c, where the crystal conducts best. With the transitions between bands, the lowest plasmon lies at 3.38 eV, where that polarisation's ε₁ rises through zero and ε₂, with the free electrons' part, is 0.72. By axis, the lowest plasmons are: 3.38 eV across c and 1.85 eV (a zero at 0.79 eV is too damped) along c.", "Up to 8 eV, the mean ε₂ of the transitions between bands has a local peak of 3.4 at 4.1 eV. For light polarised across c, the ε₂ of the transitions between bands is already over 1 at 0.3 eV, the lowest energy that is looked at, so no onset is given. But it falls under 1 higher up. Counting only energies below 5 eV, it stays there longest from 2.73 eV, and that stretch ends at 3.76 eV. It stays under 1 from the plasmon up to 3.76 eV, which is a clear window of 0.37 eV.", "At 633 nm, by axis, ε is −8.5 + 2.1i across c and 0.52 + 1.5i along c. Depending on the polarisation, it reflects 86% across c and 12% along c, a contrast of 75 points by the unrounded values.", "Between 0.5 and 5 eV, a small sphere of it in water absorbs with its most prominent peak at 2.65 eV, where its cross-section for each volume is 145 μm² per μm³ and ε is −3.3 + 1.3i for the polarisation that absorbs most. The sphere's plasmon needs ε₁ near −3.5 and a small ε₂.", "From 2.12 eV to 3.19 eV the crystal is hyperbolic: ε₁ is negative for one polarisation and positive for another, and in both larger in size than ε₂. The loss matters least at 2.48 eV, where ε is −4.2 + 1.6i across c and 2.6 + 0.95i along c. Its lower end is set by the positive ε₁, and just beyond it ε is 1.2 + 1.2i along c. Its upper end is set by the negative ε₁, and just beyond it ε is −0.73 + 0.76i across c.", "The remaining notes are on the crystal's structure and ground state.", "Another structure of this formula, one from OQMD in space group Fddd, lies 5 meV per atom below the crystal."]}, "run_times": {"this_property": ["r²SCAN single point with independent-particle optics (9 atoms, 9×9×9 k-mesh, 40 empty bands, k·p interpolation between the k-points): 9.2 min on 4 vCPUs (AMD EPYC)."]}}